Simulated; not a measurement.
{"material": "Ge/In₀.₀₆₂₅Ga₀.₉₃₇₅As₀.₆₈₇₅P₀.₃₁₂₅ on Ge(110)", "family": "junctions between semiconductors of different families", "design": {"substrate": "Ge", "face": "110", "first": "Ge", "second": "In0.0625Ga0.9375As0.6875P0.3125"}, "junction": "Ge/In₀.₀₆₂₅Ga₀.₉₃₇₅As₀.₆₈₇₅P₀.₃₁₂₅ on Ge(110)", "substrate": "Ge", "face": "110", "method": "VASP. Each layer is strained to the substrate's lattice and relaxed in r²SCAN+rVV10. Its band edges are HSE06's, plus the shift that spin–orbit coupling gives the valence edge in r²SCAN. A superlattice of the two, relaxed in r²SCAN, lines them up. An alloy's conduction edge is the centre of its lowest unfolded valley. Its valence edge comes from the centre of its cell's three top levels, split again by the standard three-band formula, with its parents' calculated splitting under this strain and the cell's own strength of spin–orbit coupling.", "check_against_measurements": {"summary": "Against 14 measured junctions between families, the barrier for holes missed by 0.38 eV on average and by up to 0.75. Ten have germanium or its tin alloy as one side, six of them from one laboratory, and all ten steps came out too large in size. Only two join a III–V to a II–VI, and both came out about 0.2 eV too small. The other two, with silicon and copper chloride, came out 0.6 eV too small, and silicon-rich layers were left out of these rules after that was seen. Ten were measured on (001), where the offset depends on the interface's make-up, and all were calculated on (110). Barriers for electrons missed by 0.34 on average, their changes were no better than predicting none, and the gaps weren't scored.", "properties": {"barrier for holes": {"bar": "missed, with values 0.38 eV off on average against a bar of 0.34, though its error in a change is 0.17 where predicting no change has 0.49", "least_change_taken_as_resolved": "0.65 eV"}}, "failed": {"barrier for electrons": "an error in a change of 0.34 eV, against a bar of 0.17 and 0.33 for predicting no change"}}, "limits": "The atoms are at rest and the interfaces abrupt. Each layer is taken as coherent and uniform, whether or not it could be grown so. This method's gaps are mostly too small, by up to about 0.3 eV in cubic III–V compounds, 0.5 in cubic II–VI ones and 0.9 in ZnO, so it can close a narrow gap that is really open. Real interfaces between families mix and dope each other, which is left out. Against the centre of the top levels in cells of 256 atoms, in r²SCAN without spin–orbit coupling, an alloy's valence edge was mostly within 0.04 eV, but up to 0.12 too low in alloys of very unlike anions, whose highest, partly localised level lay up to 0.18 above it. The small cell also mixes the valleys, so the conduction edge can lie 0.3 eV above the cell's lowest level, and is then uncertain by about 0.1.", "definition": "A barrier is the step in energy that a carrier meets in passing from the first layer into the second, as the mean of the superlattice's two interfaces. For electrons it is the second layer's conduction edge less the first's, and for holes the first layer's valence edge less the second's.", "barriers_eV": {"HSE06": {"electrons": 0.061, "holes": 0.648}, "HSE06 with spin–orbit coupling": {"electrons": 0.061, "holes": 0.677}}, "alignment_as_calculated": "of type I, with both carriers in the first layer, though its smaller barrier is near enough to zero for the method's error to change the type", "first_layer": {"material": "Ge", "cell": "four atoms", "unstrained_a_by_Vegards_law_A": 5.65, "mean_strain_in_plane_percent": 0.0, "strain_along_growth_axis_percent": -0.0, "mean_tensile_stress_in_plane_GPa": -0.1, "mean_bond_lengths_A": {"Ge–Ge": 2.447}, "band_gap_eV": {"HSE06": 0.812, "HSE06 with spin–orbit coupling": 0.716}, "HSE06_valleys_above_conduction_edge_eV": {"L": [-0.0, -0.0, 0.0, 0.0], "Γ": [0.09], "Δ": [0.24, 0.24, 0.24], "X": [0.44, 0.44, 0.44]}, "r2SCAN_splitting_of_top_two_valence_bands_eV": 0.0, "structure_before_relaxing": {"cell_A": [[3.995, 0.0, 0.0], [0.0, 5.65, 0.0], [0.0, 0.0, 3.995]], "symbols": ["Ge", "Ge", "Ge", "Ge"], "positions_A": [[0.0, 0.0, 0.999], [0.0, 1.412, 2.996], [1.998, 2.825, 2.996], [1.998, 4.238, 0.999]]}, "structure_after_relaxing": {"cell_A": [[3.995, 0.0, 0.0], [0.0, 5.65, 0.0], [0.0, 0.0, 3.995]], "symbols": ["Ge", "Ge", "Ge", "Ge"], "positions_A": [[0.0, 0.0, 0.999], [0.0, 1.412, 2.996], [1.998, 2.825, 2.996], [1.998, 4.238, 0.999]]}}, "second_layer": {"material": "In0.0625Ga0.9375As0.6875P0.3125", "cell": "one special quasirandom structure of 32 atoms", "unstrained_a_by_Vegards_law_A": 5.611, "mean_strain_in_plane_percent": 0.7, "strain_along_growth_axis_percent": -0.36, "mean_tensile_stress_in_plane_GPa": 1.1, "mean_bond_lengths_A": {"Ga–As": 2.45, "Ga–P": 2.389, "In–As": 2.578, "In–P": 2.512}, "band_gap_eV": {"HSE06": 1.522, "HSE06 with spin–orbit coupling": 1.454}, "HSE06_valleys_above_conduction_edge_eV": {"Γ": [0.0], "L": [0.25, 0.24, 0.35, 0.35], "Δ": [0.49, 0.49, 0.49], "X": [0.51, 0.52, 0.5]}, "splitting_of_top_two_valence_bands_from_its_parents_under_this_strain_eV": 0.054, "small_cells_own_highest_level_above_the_valence_edge_eV": -0.001, "structure_before_relaxing": {"cell_A": [[7.99, 0.0, 0.0], [0.0, 11.3, 0.0], [0.0, 0.0, 7.902]], "symbols": ["In", "P", "Ga", "P", "Ga", "As", "Ga", "As", "Ga", "As", "Ga", "As", "Ga", "P", "Ga", "As", "Ga", "As", "Ga", "P", "Ga", "As", "Ga", "P", "Ga", "As", "Ga", "As", "Ga", "As", "Ga", "As"], "positions_A": [[0.0, 0.0, 0.988], [0.0, 1.412, 2.963], [1.998, 2.825, 2.963], [1.998, 4.238, 0.988], [0.0, 0.0, 4.939], [0.0, 1.412, 6.914], [1.998, 2.825, 6.914], [1.998, 4.238, 4.939], [0.0, 5.65, 0.988], [0.0, 7.062, 2.963], [1.998, 8.475, 2.963], [1.998, 9.888, 0.988], [0.0, 5.65, 4.939], [0.0, 7.062, 6.914], [1.998, 8.475, 6.914], [1.998, 9.888, 4.939], [3.995, 0.0, 0.988], [3.995, 1.412, 2.963], [5.993, 2.825, 2.963], [5.993, 4.238, 0.988], [3.995, 0.0, 4.939], [3.995, 1.412, 6.914], [5.993, 2.825, 6.914], [5.993, 4.238, 4.939], [3.995, 5.65, 0.988], [3.995, 7.062, 2.963], [5.993, 8.475, 2.963], [5.993, 9.888, 0.988], [3.995, 5.65, 4.939], [3.995, 7.062, 6.914], [5.993, 8.475, 6.914], [5.993, 9.888, 4.939]]}, "structure_after_relaxing": {"cell_A": [[7.99, 0.0, 0.0], [0.0, 11.3, 0.0], [0.0, 0.0, 7.907]], "symbols": ["In", "P", "Ga", "P", "Ga", "As", "Ga", "As", "Ga", "As", "Ga", "As", "Ga", "P", "Ga", "As", "Ga", "As", "Ga", "P", "Ga", "As", "Ga", "P", "Ga", "As", "Ga", "As", "Ga", "As", "Ga", "As"], "positions_A": [[-0.006, 0.041, 1.032], [-0.009, 1.542, 3.046], [1.962, 2.859, 2.94], [1.984, 4.244, 0.991], [-0.0, 0.07, 4.897], [-0.007, 1.534, 6.84], [2.012, 2.885, 6.951], [2.0, 4.267, 4.943], [-0.003, 5.609, 0.947], [-0.007, 7.028, 2.96], [2.01, 8.425, 2.983], [2.07, 9.802, 0.983], [-0.044, 5.644, 4.984], [-0.008, 7.023, 6.923], [1.957, 8.394, 6.897], [1.978, 9.895, 4.942], [4.001, -0.01, 0.982], [4.001, 1.451, 2.956], [6.026, 2.895, 2.979], [6.005, 4.244, 0.989], [3.994, 0.009, 4.947], [4.003, 1.451, 6.927], [5.98, 2.918, 6.909], [5.995, 4.261, 4.944], [3.997, 5.563, 0.993], [4.004, 7.008, 2.971], [5.982, 8.437, 2.975], [5.92, 9.806, 0.982], [4.044, 5.597, 4.937], [4.002, 7.009, 6.911], [6.031, 8.404, 6.905], [6.011, 9.896, 4.942]]}}, "superlattice_before_relaxing": {"cell_A": [[7.99, 0.0, 0.0], [0.0, 11.3, 0.0], [0.0, 0.0, 31.794]], "symbols": ["Ge", "Ge", "Ge", "Ge", "Ge", "Ge", "Ge", "Ge", "Ge", "Ge", "Ge", "Ge", "Ge", "Ge", "Ge", "Ge", "Ge", "Ge", "Ge", "Ge", "Ge", "Ge", "Ge", "Ge", "Ge", "Ge", "Ge", "Ge", "Ge", "Ge", "Ge", "Ge", "Ge", "Ge", "Ge", "Ge", "Ge", "Ge", "Ge", "Ge", "Ge", "Ge", "Ge", "Ge", "Ge", "Ge", "Ge", "Ge", "Ge", "Ge", "Ge", "Ge", "Ge", "Ge", "Ge", "Ge", "Ge", "Ge", "Ge", "Ge", "Ge", "Ge", "Ge", "Ge", "In", "P", "Ga", "P", "Ga", "As", "Ga", "As", "Ga", "As", "Ga", "As", "Ga", "P", "Ga", "As", "Ga", "As", "Ga", "P", "Ga", "As", "Ga", "P", "Ga", "As", "Ga", "As", "Ga", "As", "Ga", "As", "In", "P", "Ga", "P", "Ga", "As", "Ga", "As", "Ga", "As", "Ga", "As", "Ga", "P", "Ga", "As", "Ga", "As", "Ga", "P", "Ga", "As", "Ga", "P", "Ga", "As", "Ga", "As", "Ga", "As", "Ga", "As"], "positions_A": [[7.99, 0.0, 0.999], [7.99, 1.412, 2.996], [1.998, 2.825, 2.996], [1.998, 4.238, 0.999], [7.99, 0.0, 4.994], [7.99, 1.412, 6.992], [1.998, 2.825, 6.992], [1.998, 4.238, 4.994], [7.99, 0.0, 8.989], [7.99, 1.412, 10.987], [1.998, 2.825, 10.987], [1.998, 4.238, 8.989], [7.99, 0.0, 12.984], [7.99, 1.412, 14.982], [1.998, 2.825, 14.982], [1.998, 4.238, 12.984], [7.99, 5.65, 0.999], [7.99, 7.062, 2.996], [1.998, 8.475, 2.996], [1.998, 9.888, 0.999], [7.99, 5.65, 4.994], [7.99, 7.062, 6.992], [1.998, 8.475, 6.992], [1.998, 9.888, 4.994], [7.99, 5.65, 8.989], [7.99, 7.062, 10.987], [1.998, 8.475, 10.987], [1.998, 9.888, 8.989], [7.99, 5.65, 12.984], [7.99, 7.062, 14.982], [1.998, 8.475, 14.982], [1.998, 9.888, 12.984], [3.995, 0.0, 0.999], [3.995, 1.412, 2.996], [5.993, 2.825, 2.996], [5.993, 4.238, 0.999], [3.995, 0.0, 4.994], [3.995, 1.412, 6.992], [5.993, 2.825, 6.992], [5.993, 4.238, 4.994], [3.995, 0.0, 8.989], [3.995, 1.412, 10.987], [5.993, 2.825, 10.987], [5.993, 4.238, 8.989], [3.995, 0.0, 12.984], [3.995, 1.412, 14.982], [5.993, 2.825, 14.982], [5.993, 4.238, 12.984], [3.995, 5.65, 0.999], [3.995, 7.062, 2.996], [5.993, 8.475, 2.996], [5.993, 9.888, 0.999], [3.995, 5.65, 4.994], [3.995, 7.062, 6.992], [5.993, 8.475, 6.992], [5.993, 9.888, 4.994], [3.995, 5.65, 8.989], [3.995, 7.062, 10.987], [5.993, 8.475, 10.987], [5.993, 9.888, 8.989], [3.995, 5.65, 12.984], [3.995, 7.062, 14.982], [5.993, 8.475, 14.982], [5.993, 9.888, 12.984], [7.984, 0.041, 17.013], [7.982, 1.542, 19.027], [1.962, 2.859, 18.92], [1.984, 4.244, 16.972], [7.99, 0.07, 20.878], [7.984, 1.534, 22.82], [2.012, 2.885, 22.931], [2.0, 4.267, 20.924], [7.987, 5.609, 16.928], [7.983, 7.028, 18.94], [2.01, 8.425, 18.964], [2.07, 9.802, 16.963], [7.946, 5.644, 20.965], [7.982, 7.023, 22.904], [1.957, 8.394, 22.877], [1.978, 9.895, 20.922], [4.001, 11.29, 16.962], [4.001, 1.451, 18.937], [6.026, 2.895, 18.96], [6.005, 4.244, 16.97], [3.994, 0.009, 20.927], [4.003, 1.451, 22.908], [5.98, 2.918, 22.89], [5.995, 4.261, 20.924], [3.997, 5.563, 16.974], [4.004, 7.008, 18.952], [5.982, 8.437, 18.956], [5.92, 9.806, 16.962], [4.044, 5.597, 20.918], [4.002, 7.009, 22.892], [6.031, 8.404, 22.885], [6.011, 9.896, 20.923], [7.984, 0.041, 24.919], [7.982, 1.542, 26.934], [1.962, 2.859, 26.827], [1.984, 4.244, 24.878], [7.99, 0.07, 28.784], [7.984, 1.534, 30.727], [2.012, 2.885, 30.838], [2.0, 4.267, 28.83], [7.987, 5.609, 24.834], [7.983, 7.028, 26.847], [2.01, 8.425, 26.87], [2.07, 9.802, 24.87], [7.946, 5.644, 28.872], [7.982, 7.023, 30.811], [1.957, 8.394, 30.784], [1.978, 9.895, 28.829], [4.001, 11.29, 24.869], [4.001, 1.451, 26.843], [6.026, 2.895, 26.866], [6.005, 4.244, 24.876], [3.994, 0.009, 28.834], [4.003, 1.451, 30.814], [5.98, 2.918, 30.796], [5.995, 4.261, 28.831], [3.997, 5.563, 24.88], [4.004, 7.008, 26.859], [5.982, 8.437, 26.862], [5.92, 9.806, 24.869], [4.044, 5.597, 28.825], [4.002, 7.009, 30.799], [6.031, 8.404, 30.792], [6.011, 9.896, 28.83]]}, "superlattice_after_relaxing": {"cell_A": [[7.99, 0.0, 0.0], [0.0, 11.3, 0.0], [0.0, 0.0, 31.794]], "symbols": ["Ge", "Ge", "Ge", "Ge", "Ge", "Ge", "Ge", "Ge", "Ge", "Ge", "Ge", "Ge", "Ge", "Ge", "Ge", "Ge", "Ge", "Ge", "Ge", "Ge", "Ge", "Ge", "Ge", "Ge", "Ge", "Ge", "Ge", "Ge", "Ge", "Ge", "Ge", "Ge", "Ge", "Ge", "Ge", "Ge", "Ge", "Ge", "Ge", "Ge", "Ge", "Ge", "Ge", "Ge", "Ge", "Ge", "Ge", "Ge", "Ge", "Ge", "Ge", "Ge", "Ge", "Ge", "Ge", "Ge", "Ge", "Ge", "Ge", "Ge", "Ge", "Ge", "Ge", "Ge", "In", "P", "Ga", "P", "Ga", "As", "Ga", "As", "Ga", "As", "Ga", "As", "Ga", "P", "Ga", "As", "Ga", "As", "Ga", "P", "Ga", "As", "Ga", "P", "Ga", "As", "Ga", "As", "Ga", "As", "Ga", "As", "In", "P", "Ga", "P", "Ga", "As", "Ga", "As", "Ga", "As", "Ga", "As", "Ga", "P", "Ga", "As", "Ga", "As", "Ga", "P", "Ga", "As", "Ga", "P", "Ga", "As", "Ga", "As", "Ga", "As", "Ga", "As"], "positions_A": [[7.988, 0.031, 1.036], [7.993, 1.51, 2.985], [1.996, 2.927, 2.99], [1.994, 4.288, 0.96], [7.991, 0.091, 4.979], [7.991, 1.507, 6.972], [1.999, 2.917, 7.0], [2.0, 4.321, 4.998], [7.99, 0.089, 8.959], [7.99, 1.483, 10.96], [1.996, 2.899, 11.002], [1.998, 4.324, 9.004], [7.99, 0.095, 12.968], [7.992, 1.547, 14.922], [2.017, 2.913, 14.977], [2.008, 4.343, 12.984], [7.99, 5.719, 0.979], [7.992, 7.162, 2.97], [1.999, 8.576, 2.999], [1.988, 9.908, 0.955], [7.991, 5.732, 4.964], [7.99, 7.145, 6.97], [1.999, 8.56, 6.993], [1.999, 9.978, 4.999], [7.991, 5.74, 8.978], [7.99, 7.155, 10.975], [1.994, 8.575, 10.996], [1.996, 9.977, 8.989], [7.99, 5.741, 12.969], [7.992, 7.052, 15.026], [2.011, 8.454, 14.955], [1.999, 9.972, 13.015], [3.999, 0.014, 1.009], [3.994, 1.504, 2.966], [5.996, 2.923, 2.975], [5.997, 4.289, 0.943], [3.996, 0.094, 4.976], [3.996, 1.504, 6.979], [5.993, 2.918, 6.994], [5.991, 4.321, 4.986], [3.996, 0.087, 8.975], [3.996, 1.488, 10.981], [5.995, 2.9, 11.006], [5.993, 4.324, 9.004], [3.996, 0.097, 12.995], [3.993, 1.459, 15.026], [5.973, 2.908, 14.992], [5.982, 4.342, 12.994], [3.996, 5.691, 1.031], [3.994, 7.16, 2.989], [5.993, 8.57, 3.007], [6.004, 9.909, 0.972], [3.995, 5.736, 4.978], [3.996, 7.146, 6.976], [5.993, 8.561, 6.995], [5.993, 9.978, 5.002], [3.995, 5.74, 8.978], [3.996, 7.171, 10.959], [5.997, 8.575, 10.994], [5.995, 9.977, 8.989], [3.995, 5.751, 12.933], [3.993, 7.02, 15.001], [5.979, 8.448, 14.947], [5.99, 9.971, 13.013], [7.987, 0.02, 16.978], [7.98, 1.448, 19.052], [1.963, 2.758, 18.93], [1.99, 4.167, 16.988], [7.99, -0.023, 20.896], [7.982, 1.441, 22.841], [2.009, 2.796, 22.926], [1.996, 4.185, 20.923], [7.989, 5.531, 16.948], [7.982, 6.931, 18.971], [2.01, 8.32, 18.971], [2.075, 9.768, 17.011], [7.944, 5.561, 20.995], [7.982, 6.944, 22.924], [1.956, 8.312, 22.88], [1.979, 9.805, 20.921], [3.996, 11.272, 16.957], [4.002, 1.364, 18.973], [6.024, 2.798, 18.983], [6.0, 4.171, 17.006], [3.994, -0.085, 20.947], [4.002, 1.365, 22.917], [5.98, 2.83, 22.89], [5.996, 4.18, 20.935], [3.995, 5.517, 16.941], [4.004, 6.909, 18.962], [5.981, 8.336, 18.955], [5.913, 9.771, 16.992], [4.044, 5.511, 20.937], [4.001, 6.929, 22.906], [6.032, 8.322, 22.886], [6.01, 9.805, 20.918], [7.985, -0.042, 24.952], [7.982, 1.474, 26.965], [1.962, 2.789, 26.813], [1.984, 4.161, 24.865], [7.99, -0.029, 28.795], [7.982, 1.385, 30.795], [1.998, 2.796, 30.831], [1.991, 4.175, 28.824], [7.987, 5.522, 24.843], [7.984, 6.94, 26.853], [2.012, 8.33, 26.858], [2.071, 9.72, 24.87], [7.945, 5.561, 28.882], [7.98, 7.013, 30.784], [1.939, 8.414, 30.815], [1.978, 9.812, 28.795], [4.0, 11.21, 24.879], [4.0, 1.38, 26.846], [6.025, 2.822, 26.849], [6.005, 4.161, 24.865], [3.995, -0.092, 28.813], [4.005, 1.383, 30.772], [5.994, 2.84, 30.774], [6.003, 4.172, 28.812], [3.997, 5.477, 24.888], [4.002, 6.909, 26.877], [5.979, 8.34, 26.852], [5.917, 9.723, 24.869], [4.044, 5.509, 28.862], [4.004, 7.038, 30.781], [6.051, 8.432, 30.83], [6.012, 9.813, 28.797]]}, "run_times": ["r²SCAN+rVV10 relaxation of a strained layer in VASP, 2 runs (4 to 32 atoms): 65 to 1,955 s each on 16 vCPUs (AMD EPYC, Intel Xeon).", "r²SCAN and HSE06 levels of a strained layer in VASP, 2 runs (4 to 32 atoms): 246 to 2,429 s each on 16 vCPUs (AMD EPYC, Intel Xeon).", "r²SCAN levels of a strained layer, without and with spin–orbit coupling, in VASP, 2 runs (4 to 32 atoms): 62 to 836 s each on 16 vCPUs (AMD EPYC, Intel Xeon).", "r²SCAN relaxation of the superlattice in VASP (128 atoms): 2,366 s on 60 vCPUs (AMD EPYC)."]}